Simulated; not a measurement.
{"formula": "CH6BeCl3P", "space_group": "Pc", "property": "refractive index and optical absorption", "method": {"name": "r²SCAN+rVV10 by independent particles, moved to HSE06's gap, without excitons, local fields, phonons or spin–orbit coupling", "program": "dft", "known_error": "In our tests on 54 crystals with direct gaps over 1.2 eV, it missed the refractive index measured below the gap by 3% on average, while Abbe numbers were about a quarter too high, and absorption near the edge was often only half the measured."}, "notes": ["Local fields would lower the index and the absorption most for light polarised perpendicular to its chains.", "The onsets rest on HSE06's gap, which is too narrow in such halides, and leave out excitons, which lower a real edge and so take back part of that error. In our tests on five, that gap lay from 1.5 eV under the measured edge of absorption to 0.3 above it.", "The remaining notes are on the crystal's structure and ground state.", "The gap in r²SCAN+rVV10 is typically 20 to 30% too narrow, by our tests."], "structure": {"cell": {"a": 7.474, "b": 5.645, "c": 16.651, "beta": 110.14}, "sites": [["Be", "2a", 0, 0.1747, 0], ["Be", "2a", 0.2564, 0.3239, 0.6281], ["C", "2a", 0.4789, 0.0546, 0.338], ["C", "2a", 0.784, 0.3142, 0.2011], ["P", "2a", 0.4892, 0.1049, 0.4452], ["P", "2a", 0.8608, 0.4424, 0.7725], ["H", "2a", 0.0203, 0.4976, 0.3428], ["H", "2a", 0.3315, 0.0266, 0.2971], ["H", "2a", 0.3788, 0.3027, 0.4479], ["H", "2a", 0.4181, 0.0877, 0.977], ["H", "2a", 0.534, 0.2098, 0.3156], ["H", "2a", 0.5632, 0.1013, 0.8372], ["H", "2a", 0.6577, 0.3658, 0.1478], ["H", "2a", 0.6752, 0.1522, 0.4989], ["H", "2a", 0.7182, 0.3823, 0.8052], ["H", "2a", 0.7497, 0.167, 0.2355], ["H", "2a", 0.898, 0.2639, 0.1778], ["H", "2a", 0.9037, 0.2447, 0.7327], ["Cl", "2a", 0.0053, 0.0017, 0.3965], ["Cl", "2a", 0.0324, 0.076, 0.5965], ["Cl", "2a", 0.2243, 0.4147, 0.033], ["Cl", "2a", 0.2577, 0.4725, 0.7353], ["Cl", "2a", 0.4964, 0.1615, 0.6358], ["Cl", "2a", 0.7618, 0.3563, 0.9826]], "relaxed_in": "r²SCAN+rVV10", "starting_structure": "a calculated one from the Alexandria database"}, "values": {"refractive_index_at_long_wavelengths": 1.67, "electronic_permittivity": 2.79, "refractive_index_at_589_nm": 1.69, "refractive_index_at_589_nm_by_polarisation": {"nearly perpendicular to the bc plane": 1.69, "along b": 1.69, "at 4° from c": 1.7}, "birefringence_at_long_wavelengths": 0.011, "birefringence_at_589_nm": 0.011, "abbe_number": 49, "onset_of_direct_absorption_at_1_per_μm_eV": 6.87, "onset_above_band_gap_eV": 0.16, "onset_of_direct_absorption_at_10_per_μm_eV": 7.15, "direct_absorption_at_589_nm_per_μm": 0, "efficiency_of_an_ideal_solar_cell_0.5_μm_thick_by_direct_absorption_percent": 0.0}, "ground_state": {"method": "r²SCAN+rVV10", "program": "dft", "energy_above_hull_meV_per_atom": 0, "magnetic_order": "none"}, "notes_on_the_results": {"notes": ["Every transition is moved up by 0.90 eV, which makes the least direct gap 6.78 eV, as in HSE06. The band gap in HSE06 is 6.71 eV, and without phonons nothing is absorbed between the two.", "The transition across r²SCAN+rVV10's least direct gap, at Γ, is weak: its Kane energy 2|p|²/m is 0.40 eV, as a mean over polarisations. The first transition at that point whose mean Kane energy is 1 eV or more lies 0.18 eV higher.", "Some polarisation reaches 1 per μm at 6.81 eV, and at 6.91 eV all of them do, a spread of 0.10 eV. The first polarisation lies along b and the last at 24° from c, 90° apart.", "Up to 14 eV, the mean ε₂, smoothed by 0.1 eV, has a peak of 4.7 at 11.2 eV.", "The remaining notes are on the crystal's structure and ground state.", "The crystal's relaxation began in space group P1 with 48 atoms in the primitive cell, and ended within 0.03 Å of the higher symmetry of space group Pc."]}, "run_times": {"this_property": ["HSE06 single point with band energies (48 atoms, 8 k-points, bands at 5 k-points): 38 s on 32 vCPUs (Intel Xeon).", "r²SCAN+rVV10 single point with independent-particle optics (48 atoms, 32 k-points, 16-point k-mesh for the optics, 227 bands, k·p interpolation between the k-points): 73 s on 16 vCPUs (Intel Xeon).", "r²SCAN+rVV10 single point with independent-particle optics (48 atoms, 32 k-points, 1 k-point for the optics, 97 empty bands): 85 s on 16 vCPUs (Intel Xeon).", "Together these used 62 vCPU-minutes."]}}